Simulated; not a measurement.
{"formula": "Mn2(SO4)3", "space_group": "R-3", "property": "altermagnetism and spin splitting", "method": {"name": "r²SCAN+U (U = 1.7 eV on Mn)", "program": "dft", "known_error": "Its classing of a given order agreed with a second analysis for all 137 antiferromagnets in our tests, so it is as sure as the calculated order and structure."}, "notes": ["The remaining notes are on the crystal's structure and ground state.", "In our tests on oxides of divalent Mn or Ni, the gap in r²SCAN with a U was mostly too narrow, by up to 1.8 eV.", "r²SCAN+U can choose the wrong magnetic order, or give one to a crystal that really has none."], "caution": "The crystal's structure or ground state is in some doubt; see the notes after the results.", "values": {"is_altermagnet": false, "largest_spin_moment_within_a_sphere_μB": 4.24}, "structure": {"cell": {"a": 8.08, "c": 23.14}, "sites": [["Mn", "6c", 0, 0, 0.1441], ["Mn", "6c", 0, 0, 0.3409], ["S", "18f", 0.0157, 0.303, 0.2535], ["O", "18f", 0.0481, 0.2323, 0.1995], ["O", "18f", 0.052, 0.8255, 0.0853], ["O", "18f", 0.0848, 0.8605, 0.7036], ["O", "18f", 0.0971, 0.8745, 0.3899]], "relaxed_in": "r²SCAN+U (U = 1.7 eV on Mn)", "starting_structure": "a calculated one from the Alexandria database"}, "ground_state": {"method": "r²SCAN+U", "program": "dft", "energy_above_hull_meV_per_atom": 14, "magnetic_order": "antiferromagnetic"}, "notes_on_the_results": {"notes": ["In the calculated order, spins are opposed in all of the Mn1–Mn2 pairs at 4.55 Å and in all of the Mn2–Mn2 pairs at 4.68 Å. An element's sites are numbered as they come in the structure. The real crystal's pattern can be another.", "It isn't an altermagnet, since an inversion takes one spin's atoms to the other's, which makes the two spins' bands the same at every k-point. None of the orders that were searched is one.", "The remaining notes are on the crystal's structure and ground state.", "The crystal lies 14 meV per atom above another structure of this formula, one from the Materials Project in space group P2_1/c."]}}